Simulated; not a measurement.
{"material": "amorphous Al₀.₆Si₀.₄O₁.₂₄N₀.₃₁ on GaN", "family": "amorphous insulators on GaN and silicon carbide", "design": {"channel": "GaN", "host": "Al", "guest": "Si", "share": 0.4, "nitrogen": 0.2}, "what": "one periodic stack of amorphous Al₀.₆Si₀.₄O₁.₂₄N₀.₃₁ and GaN(0001), with two interfaces", "formula": "Al32Ga120H18N138O72Si21", "method": "Quenched from the melt with the learned potential PET-MAD, and partly relaxed in r²SCAN with the channel's inner planes held. The barriers use this stack's line-up, HSE06 edges for the channel, and dielectric-dependent PBE0 edges for the vibrating glass. The channel is two mirrored halves, whose backs are capped with hydrogen and face each other across a gap.", "check_against_measurements": {"summary": "Barriers for holes were compared with 18 photoemission values from three groups, mostly of simple oxides on GaN. A change of insulator within one group's values was 0.63 eV off, against 1.03 eV for predicting no change, but among the metal oxides alone it was hardly better than predicting no change. Barriers for electrons failed the same check (1.6 eV off, no better than no change), and oxynitrides, the interface's own dipole and the other properties are unchecked.", "properties": {"barrier for holes": {"bar": "missed, with an error in a change of 0.63 eV, where 0.5 was allowed and predicting no change gives 1.03", "least_change_taken_as_resolved": "0.65 eV"}}, "failed": {"barrier for electrons": "an error in a change of 1.63 eV, against a bar of 0.50 and 1.60 for predicting no change"}}, "known_limit": "Against 12 measured cases on GaN and SiC, ten of this method's conduction edges were within about 0.8 eV, as often high as low. MgO's was about 3 eV too low, and that of an oxide of Al and Ti 1.5 eV too high. So a change in the barrier for electrons between insulators was no better than predicting none.", "caveats": ["By our own rule, a cell is partly crystallised if its cations' strongest Bragg peak is over half a perfect crystal's. Glassy ones have 0.15 to 0.4 of it, and some lie between.", "The hybrid's gaps of these glasses can miss those of real films by about 2 eV either way. Silica's is 9.9 eV against a measured 8.9 (Afanas'ev and Stesmans, 2000), and MgO's barriers on GaN are 2.3 eV for holes and 0.1 for electrons, against a measured 1.2 and 2.8 (Supardan and colleagues, 2019)."], "against_photoemission": "This very pair wasn't compared. In the check's Al₂O₃ on GaN, the insulator's conduction edge over the channel's valence edge is 0.13 eV above the median of 3 series of measurements (whose values span 0.8 eV), and the barrier for holes is within 0.1 eV of the median of 2 series of measurements (whose values span 0.8 eV). In the check's Al₀.₆₄Ti₀.₃₆O₁.₆₈ on GaN, the insulator's conduction edge over the channel's valence edge is 1.55 eV above one group's measured value, and the barrier for holes is 0.66 eV above one group's measured value. Nitrogen moves the valence edge, and this design may miss by another amount.", "quench_ps": 13.8, "partly_crystallised": false, "strongest_bragg_peak_of_the_cations": 0.251, "barriers_ev": {"electrons": 3.742, "holes": -0.226}, "r2scan_gap_at_one_k_point_ev": 0.475, "largest_force_left_ev_angstrom": 0.103, "structure_from_learned_potential": {"lattice_angstrom": [[9.567, 5.524, 0.0], [-9.567, 5.524, 0.0], [0.0, 0.0, 47.676]], "sites_fractional": [["Ga", 0.0112, 0.4952, 0.5856], ["Ga", 0.1716, 0.8349, 0.5869], ["Ga", 0.0016, 0.994, 0.5889], ["Ga", 0.1723, 0.3301, 0.5854], ["Ga", 0.3359, 0.6677, 0.591], ["Ga", 0.3328, 0.164, 0.5835], ["Ga", 0.5019, 0.4954, 0.5928], ["Ga", 0.6719, 0.831, 0.5838], ["Ga", 0.5035, 0.0029, 0.5874], ["Ga", 0.6731, 0.3338, 0.5868], ["Ga", 0.8469, 0.6625, 0.5924], ["Ga", 0.8314, 0.163, 0.5869], ["N", 0.1731, 0.6675, 0.575], ["N", 0.3376, 0.9991, 0.5731], ["N", 0.1637, 0.1613, 0.5733], ["N", 0.3413, 0.5032, 0.5763], ["N", 0.5043, 0.8332, 0.5765], ["N", 0.5038, 0.3352, 0.5751], ["N", 0.6722, 0.6611, 0.5791], ["N", 0.836, 0.9976, 0.5747], ["N", 0.6678, 0.166, 0.5733], ["N", 0.8425, 0.4989, 0.5744], ["N", 0.0014, 0.8282, 0.5743], ["N", 0.0029, 0.3249, 0.5738], ["Ga", 0.1677, 0.6673, 0.5338], ["Ga", 0.3336, 0.9993, 0.5328], ["Ga", 0.1651, 0.1653, 0.5328], ["Ga", 0.3357, 0.5016, 0.5346], ["Ga", 0.4992, 0.8332, 0.534], ["Ga", 0.5012, 0.3347, 0.5338], ["Ga", 0.6677, 0.6638, 0.5348], ["Ga", 0.8351, 0.0009, 0.5334], ["Ga", 0.6665, 0.1669, 0.5332], ["Ga", 0.8347, 0.5008, 0.5339], ["Ga", 0.9997, 0.8322, 0.5341], ["Ga", 0.9999, 0.332, 0.533], ["N", 0.0, 0.5, 0.5206], ["N", 0.1667, 0.8333, 0.5206], ["N", 0.0, 0.0, 0.5206], ["N", 0.1667, 0.3333, 0.5206], ["N", 0.3333, 0.6667, 0.5206], ["N", 0.3333, 0.1667, 0.5206], ["N", 0.5, 0.5, 0.5206], ["N", 0.6667, 0.8333, 0.5206], ["N", 0.5, 0.0, 0.5206], ["N", 0.6667, 0.3333, 0.5206], ["N", 0.8333, 0.6667, 0.5206], ["N", 0.8333, 0.1667, 0.5206], ["Ga", 0.0, 0.5, 0.4796], ["Ga", 0.1667, 0.8333, 0.4796], ["Ga", 0.0, 0.0, 0.4796], ["Ga", 0.1667, 0.3333, 0.4796], ["Ga", 0.3333, 0.6667, 0.4796], ["Ga", 0.3333, 0.1667, 0.4796], ["Ga", 0.5, 0.5, 0.4796], ["Ga", 0.6667, 0.8333, 0.4796], ["Ga", 0.5, 0.0, 0.4796], ["Ga", 0.6667, 0.3333, 0.4796], ["Ga", 0.8333, 0.6667, 0.4796], ["Ga", 0.8333, 0.1667, 0.4796], ["N", 0.1667, 0.6667, 0.4661], ["N", 0.3333, 1.0, 0.4661], ["N", 0.1667, 0.1667, 0.4661], ["N", 0.3333, 0.5, 0.4661], ["N", 0.5, 0.8333, 0.4661], ["N", 0.5, 0.3333, 0.4661], ["N", 0.6667, 0.6667, 0.4661], ["N", 0.8333, 1.0, 0.4661], ["N", 0.6667, 0.1667, 0.4661], ["N", 0.8333, 0.5, 0.4661], ["N", 0.0, 0.8333, 0.4661], ["N", 1.0, 0.3333, 0.4661], ["Ga", 0.1667, 0.6667, 0.4251], ["Ga", 0.3333, 1.0, 0.4251], ["Ga", 0.1667, 0.1667, 0.4251], ["Ga", 0.3333, 0.5, 0.4251], ["Ga", 0.5, 0.8333, 0.4251], ["Ga", 0.5, 0.3333, 0.4251], ["Ga", 0.6667, 0.6667, 0.4251], ["Ga", 0.8333, 1.0, 0.4251], ["Ga", 0.6667, 0.1667, 0.4251], ["Ga", 0.8333, 0.5, 0.4251], ["Ga", 0.0, 0.8333, 0.4251], ["Ga", 1.0, 0.3333, 0.4251], ["N", 0.0, 0.5, 0.4117], ["N", 0.1667, 0.8333, 0.4117], ["N", 0.0, 0.0, 0.4117], ["N", 0.1667, 0.3333, 0.4117], ["N", 0.3333, 0.6667, 0.4117], ["N", 0.3333, 0.1667, 0.4117], ["N", 0.5, 0.5, 0.4117], ["N", 0.6667, 0.8333, 0.4117], ["N", 0.5, 0.0, 0.4117], ["N", 0.6667, 0.3333, 0.4117], ["N", 0.8333, 0.6667, 0.4117], ["N", 0.8333, 0.1667, 0.4117], ["Ga", 0.0, 0.5, 0.3706], ["Ga", 0.1667, 0.8333, 0.3706], ["Ga", 0.0, 0.0, 0.3706], ["Ga", 0.1667, 0.3333, 0.3706], ["Ga", 0.3333, 0.6667, 0.3706], ["Ga", 0.3333, 0.1667, 0.3706], ["Ga", 0.5, 0.5, 0.3706], ["Ga", 0.6667, 0.8333, 0.3706], ["Ga", 0.5, 0.0, 0.3706], ["Ga", 0.6667, 0.3333, 0.3706], ["Ga", 0.8333, 0.6667, 0.3706], ["Ga", 0.8333, 0.1667, 0.3706], ["N", 0.1667, 0.6667, 0.3572], ["N", 0.3333, 1.0, 0.3572], ["N", 0.1667, 0.1667, 0.3572], ["N", 0.3333, 0.5, 0.3572], ["N", 0.5, 0.8333, 0.3572], ["N", 0.5, 0.3333, 0.3572], ["N", 0.6667, 0.6667, 0.3572], ["N", 0.8333, 1.0, 0.3572], ["N", 0.6667, 0.1667, 0.3572], ["N", 0.8333, 0.5, 0.3572], ["N", 0.0, 0.8333, 0.3572], ["N", 1.0, 0.3333, 0.3572], ["H", 0.3333, 1.0, 0.3358], ["H", 0.1667, 0.1667, 0.3358], ["H", 0.3333, 0.5, 0.3358], ["H", 0.5, 0.8333, 0.3358], ["H", 0.6667, 0.6667, 0.3358], ["H", 0.6667, 0.1667, 0.3358], ["H", 0.8333, 0.5, 0.3358], ["H", 0.0, 0.8333, 0.3358], ["H", 1.0, 0.3333, 0.3358], ["Ga", 0.0062, 0.501, 0.9989], ["Ga", 0.1652, 0.8349, 0.0006], ["Ga", 0.9964, 0.0051, 0.9987], ["Ga", 0.1739, 0.333, 0.9987], ["Ga", 0.3487, 0.6693, 0.9985], ["Ga", 0.3328, 0.177, 0.0045], ["Ga", 0.4999, 0.5125, 0.0012], ["Ga", 0.6714, 0.8408, 0.0056], ["Ga", 0.4987, 0.0074, 0.0024], ["Ga", 0.6764, 0.344, 0.9955], ["Ga", 0.8246, 0.6658, 0.9967], ["Ga", 0.8301, 0.1696, 0.0012], ["N", 0.1749, 0.669, 0.0115], ["N", 0.3319, 0.0072, 0.0141], ["N", 0.1629, 0.1641, 0.0144], ["N", 0.3282, 0.5002, 0.015], ["N", 0.5006, 0.8411, 0.0135], ["N", 0.5066, 0.3426, 0.0105], ["N", 0.6706, 0.6724, 0.0164], ["N", 0.8364, 0.0088, 0.0158], ["N", 0.6646, 0.1752, 0.0135], ["N", 0.8392, 0.5057, 0.0117], ["N", 0.9952, 0.8343, 0.011], ["N", 0.0048, 0.3325, 0.0125], ["Ga", 0.1678, 0.6659, 0.0536], ["Ga", 0.3325, 0.0001, 0.0553], ["Ga", 0.1647, 0.1662, 0.0551], ["Ga", 0.3321, 0.5, 0.055], ["Ga", 0.4989, 0.8331, 0.0551], ["Ga", 0.5031, 0.3359, 0.0541], ["Ga", 0.6682, 0.6668, 0.0558], ["Ga", 0.835, 0.002, 0.0557], ["Ga", 0.6672, 0.1688, 0.0545], ["Ga", 0.8342, 0.5013, 0.0532], ["Ga", 0.9977, 0.8329, 0.0532], ["Ga", 0.0016, 0.3335, 0.0539], ["N", 0.0, 0.5, 0.0679], ["N", 0.1667, 0.8333, 0.0679], ["N", 0.0, 0.0, 0.0679], ["N", 0.1667, 0.3333, 0.0679], ["N", 0.3333, 0.6667, 0.0679], ["N", 0.3333, 0.1667, 0.0679], ["N", 0.5, 0.5, 0.0679], ["N", 0.6667, 0.8333, 0.0679], ["N", 0.5, 0.0, 0.0679], ["N", 0.6667, 0.3333, 0.0679], ["N", 0.8333, 0.6667, 0.0679], ["N", 0.8333, 0.1667, 0.0679], ["Ga", 0.0, 0.5, 0.109], ["Ga", 0.1667, 0.8333, 0.109], ["Ga", 0.0, 0.0, 0.109], ["Ga", 0.1667, 0.3333, 0.109], ["Ga", 0.3333, 0.6667, 0.109], ["Ga", 0.3333, 0.1667, 0.109], ["Ga", 0.5, 0.5, 0.109], ["Ga", 0.6667, 0.8333, 0.109], ["Ga", 0.5, 0.0, 0.109], ["Ga", 0.6667, 0.3333, 0.109], ["Ga", 0.8333, 0.6667, 0.109], ["Ga", 0.8333, 0.1667, 0.109], ["N", 0.1667, 0.6667, 0.1224], ["N", 0.3333, 1.0, 0.1224], ["N", 0.1667, 0.1667, 0.1224], ["N", 0.3333, 0.5, 0.1224], ["N", 0.5, 0.8333, 0.1224], ["N", 0.5, 0.3333, 0.1224], ["N", 0.6667, 0.6667, 0.1224], ["N", 0.8333, 1.0, 0.1224], ["N", 0.6667, 0.1667, 0.1224], ["N", 0.8333, 0.5, 0.1224], ["N", 0.0, 0.8333, 0.1224], ["N", 1.0, 0.3333, 0.1224], ["Ga", 0.1667, 0.6667, 0.1634], ["Ga", 0.3333, 1.0, 0.1634], ["Ga", 0.1667, 0.1667, 0.1634], ["Ga", 0.3333, 0.5, 0.1634], ["Ga", 0.5, 0.8333, 0.1634], ["Ga", 0.5, 0.3333, 0.1634], ["Ga", 0.6667, 0.6667, 0.1634], ["Ga", 0.8333, 1.0, 0.1634], ["Ga", 0.6667, 0.1667, 0.1634], ["Ga", 0.8333, 0.5, 0.1634], ["Ga", 0.0, 0.8333, 0.1634], ["Ga", 1.0, 0.3333, 0.1634], ["N", 0.0, 0.5, 0.1769], ["N", 0.1667, 0.8333, 0.1769], ["N", 0.0, 0.0, 0.1769], ["N", 0.1667, 0.3333, 0.1769], ["N", 0.3333, 0.6667, 0.1769], ["N", 0.3333, 0.1667, 0.1769], ["N", 0.5, 0.5, 0.1769], ["N", 0.6667, 0.8333, 0.1769], ["N", 0.5, 0.0, 0.1769], ["N", 0.6667, 0.3333, 0.1769], ["N", 0.8333, 0.6667, 0.1769], ["N", 0.8333, 0.1667, 0.1769], ["Ga", 0.0, 0.5, 0.2179], ["Ga", 0.1667, 0.8333, 0.2179], ["Ga", 0.0, 0.0, 0.2179], ["Ga", 0.1667, 0.3333, 0.2179], ["Ga", 0.3333, 0.6667, 0.2179], ["Ga", 0.3333, 0.1667, 0.2179], ["Ga", 0.5, 0.5, 0.2179], ["Ga", 0.6667, 0.8333, 0.2179], ["Ga", 0.5, 0.0, 0.2179], ["Ga", 0.6667, 0.3333, 0.2179], ["Ga", 0.8333, 0.6667, 0.2179], ["Ga", 0.8333, 0.1667, 0.2179], ["N", 0.1667, 0.6667, 0.2313], ["N", 0.3333, 1.0, 0.2313], ["N", 0.1667, 0.1667, 0.2313], ["N", 0.3333, 0.5, 0.2313], ["N", 0.5, 0.8333, 0.2313], ["N", 0.5, 0.3333, 0.2313], ["N", 0.6667, 0.6667, 0.2313], ["N", 0.8333, 1.0, 0.2313], ["N", 0.6667, 0.1667, 0.2313], ["N", 0.8333, 0.5, 0.2313], ["N", 0.0, 0.8333, 0.2313], ["N", 1.0, 0.3333, 0.2313], ["H", 0.3333, 1.0, 0.2527], ["H", 0.1667, 0.1667, 0.2527], ["H", 0.3333, 0.5, 0.2527], ["H", 0.5, 0.8333, 0.2527], ["H", 0.6667, 0.6667, 0.2527], ["H", 0.6667, 0.1667, 0.2527], ["H", 0.8333, 0.5, 0.2527], ["H", 0.0, 0.8333, 0.2527], ["H", 1.0, 0.3333, 0.2527], ["O", 0.301, 0.0066, 0.7619], ["N", 0.1001, 0.3968, 0.8304], ["O", 0.762, 0.9608, 0.6605], ["O", 0.193, 0.8514, 0.9633], ["O", 0.9977, 0.2267, 0.6602], ["Si", 0.3328, 0.3748, 0.9355], ["N", 0.7653, 0.6186, 0.7894], ["O", 0.9984, 0.4593, 0.9611], ["O", 0.314, 0.5103, 0.927], ["O", 0.6508, 0.8667, 0.8145], ["N", 0.7031, 0.3505, 0.6262], ["Al", 0.8626, 0.6256, 0.6721], ["Si", 0.5509, 0.5608, 0.6687], ["O", 0.6737, 0.9717, 0.8709], ["O", 0.6126, 0.0025, 0.7563], ["Si", 0.6795, 0.1667, 0.7553], ["O", 0.1806, 0.933, 0.8308], ["Al", 0.9237, 0.1511, 0.7846], ["O", 0.4271, 0.7625, 0.8953], ["Si", 0.1767, 0.2227, 0.7506], ["N", 0.7064, 0.3387, 0.9536], ["N", 0.6673, 0.7167, 0.866], ["O", 0.0183, 0.4503, 0.6244], ["N", 0.5003, 0.2154, 0.6607], ["Si", 0.8341, 0.0285, 0.9494], ["Al", 0.5656, 0.7054, 0.8346], ["Si", 0.6425, 0.7068, 0.9542], ["Al", 0.642, 0.825, 0.8913], ["N", 0.4314, 0.2369, 0.7185], ["O", 0.3252, 0.9378, 0.9162], ["O", 0.8045, 0.394, 0.8136], ["O", 0.6117, 0.7102, 0.6533], ["Al", 0.9199, 0.407, 0.7492], ["Al", 0.6122, 0.6772, 0.7281], ["O", 0.2486, 0.2579, 0.9128], ["O", 0.6699, 0.8277, 0.7068], ["O", 0.0102, 0.6311, 0.8169], ["Si", 0.7404, 0.6164, 0.8711], ["O", 0.0182, 0.8191, 0.7649], ["O", 0.8354, 0.239, 0.7706], ["Si", 0.8616, 0.6594, 0.7605], ["Al", 0.9359, 0.9192, 0.7495], ["N", 0.4805, 0.4397, 0.6346], ["O", 0.0828, 0.0667, 0.7373], ["O", 0.8421, 0.9807, 0.7694], ["O", 0.4766, 0.0127, 0.9621], ["O", 0.4771, 0.2294, 0.8241], ["O", 0.2045, 0.3363, 0.625], ["O", 0.5862, 0.7309, 0.7626], ["Al", 0.7278, 0.0334, 0.8361], ["O", 0.7399, 0.2766, 0.7289], ["Al", 0.1837, 0.4634, 0.711], ["Al", 0.0249, 0.8411, 0.639], ["Si", 0.5971, 0.3804, 0.6483], ["N", 0.5846, 0.7206, 0.9234], ["O", 0.3939, 0.6749, 0.8431], ["Al", 0.4301, 0.0511, 0.8908], ["N", 0.7431, 0.1847, 0.6738], ["O", 0.2709, 0.3254, 0.9676], ["Al", 0.7736, 0.1361, 0.8935], ["O", 0.0866, 0.2537, 0.7721], ["Si", 0.4139, 0.6762, 0.924], ["Al", 0.8381, 0.3278, 0.6969], ["Si", 0.8664, 0.3331, 0.9462], ["O", 0.1695, 0.7132, 0.8654], ["O", 0.3218, 0.6762, 0.6283], ["Si", 0.0059, 0.2388, 0.8459], ["Al", 0.5861, 0.5852, 0.7814], ["Al", 0.6352, 0.2434, 0.8098], ["O", 0.8594, 0.2093, 0.8613], ["O", 0.4982, 0.6362, 0.974], ["O", 0.9787, 0.957, 0.6258], ["O", 0.4937, 0.4095, 0.9373], ["O", 0.8891, 0.5486, 0.7443], ["Al", 0.6537, 0.8945, 0.7773], ["Al", 0.9995, 0.4676, 0.8131], ["Si", 0.3278, 0.8808, 0.9461], ["Al", 0.3444, 0.0572, 0.8409], ["O", 0.8933, 0.6887, 0.8538], ["O", 0.3444, 0.3726, 0.8536], ["Al", 0.2493, 0.233, 0.8773], ["O", 0.2061, 0.7417, 0.6719], ["O", 0.3, 0.5794, 0.7918], ["Al", 0.4907, 0.397, 0.8353], ["Al", 0.0794, 0.7629, 0.8437], ["O", 0.8689, 0.2959, 0.9141], ["Al", 0.8863, 0.4774, 0.6373], ["O", 0.9802, 0.0543, 0.9621], ["O", 0.6002, 0.1202, 0.9071], ["O", 0.6444, 0.0989, 0.8163], ["N", 0.7427, 0.6341, 0.9604], ["N", 0.2263, 0.5158, 0.6739], ["Si", 0.1817, 0.8538, 0.7559], ["Al", 0.3419, 0.0341, 0.6411], ["Si", 0.3113, 0.6848, 0.6624], ["O", 0.7781, 0.1368, 0.6238], ["Si", 0.3764, 0.1746, 0.6871], ["O", 0.4889, 0.0305, 0.6254], ["O", 0.2187, 0.7512, 0.7721], ["O", 0.8982, 0.4849, 0.6748], ["O", 0.0073, 0.7979, 0.6772], ["Al", 0.6329, 0.1701, 0.6447], ["N", 0.9045, 0.653, 0.6301], ["N", 0.6771, 0.5154, 0.6708], ["N", 0.7936, 0.1555, 0.9608], ["O", 0.4199, 0.964, 0.8588], ["O", 0.7177, 0.8759, 0.9659], ["O", 0.2923, 0.2564, 0.6725], ["Si", 0.2146, 0.6034, 0.7685], ["Al", 0.4134, 0.1784, 0.7548], ["Si", 0.6255, 0.8335, 0.6754], ["O", 0.9951, 0.3843, 0.7171], ["O", 0.5798, 0.2182, 0.7718], ["O", 0.248, 0.5916, 0.7364], ["O", 0.5531, 0.5067, 0.7479], ["N", 0.4833, 0.5488, 0.6999], ["O", 0.1922, 0.8858, 0.6246], ["O", 0.1598, 0.8195, 0.7224], ["Al", 0.3432, 0.7741, 0.8643], ["O", 0.0828, 0.1734, 0.8634], ["Al", 0.6752, 0.484, 0.935], ["O", 0.3223, 0.261, 0.7659], ["Si", 0.8339, 0.1265, 0.6562], ["O", 0.3558, 0.747, 0.9487], ["Si", 0.3134, 0.2947, 0.64], ["Al", 0.3006, 0.5036, 0.825], ["Si", 0.172, 0.8454, 0.6895], ["Al", 0.6218, 0.1474, 0.9438], ["O", 0.3034, 0.1612, 0.6224], ["O", 0.4673, 0.8107, 0.6729], ["Al", 0.8227, 0.5672, 0.8215], ["O", 0.9074, 0.1166, 0.8204], ["O", 0.234, 0.3413, 0.7249], ["O", 0.3471, 0.1386, 0.8743], ["O", 0.0476, 0.4844, 0.7758], ["Al", 0.4236, 0.3988, 0.7237], ["O", 0.7959, 0.0088, 0.9162], ["N", 0.4912, 0.5359, 0.8139], ["O", 0.7376, 0.5501, 0.9013], ["N", 0.2749, 0.0056, 0.6774], ["O", 0.6686, 0.4833, 0.8472], ["Al", 0.1117, 0.3946, 0.6483], ["O", 0.8116, 0.7426, 0.7369]]}, "structure_after_r2scan": {"lattice_angstrom": [[9.567, 5.524, 0.0], [-9.567, 5.524, 0.0], [0.0, 0.0, 47.676]], "sites_fractional": [["Ga", 0.0075, 0.492, 0.5867], ["Ga", 0.1684, 0.8312, 0.5873], ["Ga", 0.9988, 0.9904, 0.5894], ["Ga", 0.1688, 0.327, 0.5857], ["Ga", 0.3324, 0.6641, 0.5917], ["Ga", 0.3299, 0.1603, 0.5839], ["Ga", 0.4973, 0.4909, 0.5933], ["Ga", 0.6701, 0.8289, 0.5854], ["Ga", 0.501, 0.9999, 0.5878], ["Ga", 0.6698, 0.3308, 0.5873], ["Ga", 0.8437, 0.6586, 0.5929], ["Ga", 0.8283, 0.1599, 0.5875], ["N", 0.1698, 0.6637, 0.5752], ["N", 0.3347, 0.9958, 0.5732], ["N", 0.1613, 0.1586, 0.5734], ["N", 0.338, 0.5001, 0.5765], ["N", 0.5017, 0.8298, 0.5768], ["N", 0.5005, 0.3319, 0.5751], ["N", 0.6686, 0.6581, 0.5792], ["N", 0.8339, 0.9951, 0.5749], ["N", 0.6653, 0.1635, 0.5734], ["N", 0.8397, 0.4956, 0.5746], ["N", 0.9987, 0.8248, 0.5744], ["N", 0.0002, 0.3225, 0.574], ["Ga", 0.1672, 0.6667, 0.5343], ["Ga", 0.3333, 0.9989, 0.5331], ["Ga", 0.1647, 0.165, 0.5331], ["Ga", 0.3354, 0.5013, 0.535], ["Ga", 0.4992, 0.8328, 0.5345], ["Ga", 0.5009, 0.3344, 0.5342], ["Ga", 0.6674, 0.6636, 0.5353], ["Ga", 0.8346, 0.0003, 0.5338], ["Ga", 0.6663, 0.1667, 0.5334], ["Ga", 0.8346, 0.5005, 0.5343], ["Ga", 0.9993, 0.8318, 0.5344], ["Ga", 0.9996, 0.3318, 0.5334], ["N", 0.0, 0.5, 0.5206], ["N", 0.1667, 0.8333, 0.5206], ["N", 0.0, 0.0, 0.5206], ["N", 0.1667, 0.3333, 0.5206], ["N", 0.3333, 0.6667, 0.5206], ["N", 0.3333, 0.1667, 0.5206], ["N", 0.5, 0.5, 0.5206], ["N", 0.6667, 0.8333, 0.5206], ["N", 0.5, 0.0, 0.5206], ["N", 0.6667, 0.3333, 0.5206], ["N", 0.8333, 0.6667, 0.5206], ["N", 0.8333, 0.1667, 0.5206], ["Ga", 0.0, 0.5, 0.4796], ["Ga", 0.1667, 0.8333, 0.4796], ["Ga", 0.0, 0.0, 0.4796], ["Ga", 0.1667, 0.3333, 0.4796], ["Ga", 0.3333, 0.6667, 0.4796], ["Ga", 0.3333, 0.1667, 0.4796], ["Ga", 0.5, 0.5, 0.4796], ["Ga", 0.6667, 0.8333, 0.4796], ["Ga", 0.5, 0.0, 0.4796], ["Ga", 0.6667, 0.3333, 0.4796], ["Ga", 0.8333, 0.6667, 0.4796], ["Ga", 0.8333, 0.1667, 0.4796], ["N", 0.1667, 0.6667, 0.4661], ["N", 0.3333, 1.0, 0.4661], ["N", 0.1667, 0.1667, 0.4661], ["N", 0.3333, 0.5, 0.4661], ["N", 0.5, 0.8333, 0.4661], ["N", 0.5, 0.3333, 0.4661], ["N", 0.6667, 0.6667, 0.4661], ["N", 0.8333, 1.0, 0.4661], ["N", 0.6667, 0.1667, 0.4661], ["N", 0.8333, 0.5, 0.4661], ["N", 0.0, 0.8333, 0.4661], ["N", 1.0, 0.3333, 0.4661], ["Ga", 0.1667, 0.6667, 0.4251], ["Ga", 0.3333, 1.0, 0.4251], ["Ga", 0.1667, 0.1667, 0.4251], ["Ga", 0.3333, 0.5, 0.4251], ["Ga", 0.5, 0.8333, 0.4251], ["Ga", 0.5, 0.3333, 0.4251], ["Ga", 0.6667, 0.6667, 0.4251], ["Ga", 0.8333, 1.0, 0.4251], ["Ga", 0.6667, 0.1667, 0.4251], ["Ga", 0.8333, 0.5, 0.4251], ["Ga", 0.0, 0.8333, 0.4251], ["Ga", 1.0, 0.3333, 0.4251], ["N", 0.0, 0.5, 0.4117], ["N", 0.1667, 0.8333, 0.4117], ["N", 0.0, 0.0, 0.4117], ["N", 0.1667, 0.3333, 0.4117], ["N", 0.3333, 0.6667, 0.4117], ["N", 0.3333, 0.1667, 0.4117], ["N", 0.5, 0.5, 0.4117], ["N", 0.6667, 0.8333, 0.4117], ["N", 0.5, 0.0, 0.4117], ["N", 0.6667, 0.3333, 0.4117], ["N", 0.8333, 0.6667, 0.4117], ["N", 0.8333, 0.1667, 0.4117], ["Ga", 0.0, 0.5, 0.3706], ["Ga", 0.1667, 0.8333, 0.3706], ["Ga", 0.0, 0.0, 0.3706], ["Ga", 0.1667, 0.3333, 0.3706], ["Ga", 0.3333, 0.6667, 0.3706], ["Ga", 0.3333, 0.1667, 0.3706], ["Ga", 0.5, 0.5, 0.3706], ["Ga", 0.6667, 0.8333, 0.3706], ["Ga", 0.5, 0.0, 0.3706], ["Ga", 0.6667, 0.3333, 0.3706], ["Ga", 0.8333, 0.6667, 0.3706], ["Ga", 0.8333, 0.1667, 0.3706], ["N", 0.1667, 0.6667, 0.3572], ["N", 0.3333, 1.0, 0.3572], ["N", 0.1667, 0.1667, 0.3572], ["N", 0.3333, 0.5, 0.3572], ["N", 0.5, 0.8333, 0.3572], ["N", 0.5, 0.3333, 0.3572], ["N", 0.6667, 0.6667, 0.3572], ["N", 0.8333, 1.0, 0.3572], ["N", 0.6667, 0.1667, 0.3572], ["N", 0.8333, 0.5, 0.3572], ["N", 0.0, 0.8333, 0.3572], ["N", 1.0, 0.3333, 0.3572], ["H", 0.3333, 1.0, 0.3358], ["H", 0.1667, 0.1667, 0.3358], ["H", 0.3333, 0.5, 0.3358], ["H", 0.5, 0.8333, 0.3358], ["H", 0.6667, 0.6667, 0.3358], ["H", 0.6667, 0.1667, 0.3358], ["H", 0.8333, 0.5, 0.3358], ["H", 0.0, 0.8333, 0.3358], ["H", 1.0, 0.3333, 0.3358], ["Ga", 0.0043, 0.5016, 0.9988], ["Ga", 0.1633, 0.837, 0.001], ["Ga", 0.9941, 0.006, 0.9995], ["Ga", 0.1718, 0.3308, 0.9996], ["Ga", 0.3465, 0.6713, 0.9976], ["Ga", 0.3293, 0.1836, 0.0016], ["Ga", 0.4993, 0.5135, 0.0008], ["Ga", 0.6689, 0.8403, 0.005], ["Ga", 0.496, 0.0088, 0.0023], ["Ga", 0.6739, 0.3434, 0.9955], ["Ga", 0.8217, 0.6651, 0.9965], ["Ga", 0.8278, 0.1697, 0.0015], ["N", 0.1729, 0.6698, 0.0116], ["N", 0.3302, 0.0121, 0.0136], ["N", 0.1602, 0.1635, 0.0153], ["N", 0.3269, 0.5018, 0.0146], ["N", 0.4987, 0.8422, 0.0134], ["N", 0.5057, 0.3443, 0.0108], ["N", 0.6697, 0.6736, 0.0165], ["N", 0.833, 0.0083, 0.016], ["N", 0.6625, 0.1755, 0.0138], ["N", 0.8374, 0.5058, 0.0117], ["N", 0.9926, 0.8345, 0.0112], ["N", 0.0033, 0.3333, 0.0127], ["Ga", 0.1677, 0.6659, 0.0533], ["Ga", 0.3324, 0.0016, 0.0546], ["Ga", 0.1653, 0.166, 0.0553], ["Ga", 0.332, 0.5004, 0.0546], ["Ga", 0.4986, 0.8333, 0.0547], ["Ga", 0.5024, 0.3355, 0.0536], ["Ga", 0.668, 0.667, 0.0556], ["Ga", 0.8344, 0.0017, 0.0556], ["Ga", 0.6666, 0.1687, 0.0545], ["Ga", 0.8338, 0.5012, 0.053], ["Ga", 0.997, 0.8327, 0.0531], ["Ga", 0.0014, 0.3336, 0.0538], ["N", 0.0, 0.5, 0.0679], ["N", 0.1667, 0.8333, 0.0679], ["N", 0.0, 0.0, 0.0679], ["N", 0.1667, 0.3333, 0.0679], ["N", 0.3333, 0.6667, 0.0679], ["N", 0.3333, 0.1667, 0.0679], ["N", 0.5, 0.5, 0.0679], ["N", 0.6667, 0.8333, 0.0679], ["N", 0.5, 0.0, 0.0679], ["N", 0.6667, 0.3333, 0.0679], ["N", 0.8333, 0.6667, 0.0679], ["N", 0.8333, 0.1667, 0.0679], ["Ga", 0.0, 0.5, 0.109], ["Ga", 0.1667, 0.8333, 0.109], ["Ga", 0.0, 0.0, 0.109], ["Ga", 0.1667, 0.3333, 0.109], ["Ga", 0.3333, 0.6667, 0.109], ["Ga", 0.3333, 0.1667, 0.109], ["Ga", 0.5, 0.5, 0.109], ["Ga", 0.6667, 0.8333, 0.109], ["Ga", 0.5, 0.0, 0.109], ["Ga", 0.6667, 0.3333, 0.109], ["Ga", 0.8333, 0.6667, 0.109], ["Ga", 0.8333, 0.1667, 0.109], ["N", 0.1667, 0.6667, 0.1224], ["N", 0.3333, 1.0, 0.1224], ["N", 0.1667, 0.1667, 0.1224], ["N", 0.3333, 0.5, 0.1224], ["N", 0.5, 0.8333, 0.1224], ["N", 0.5, 0.3333, 0.1224], ["N", 0.6667, 0.6667, 0.1224], ["N", 0.8333, 1.0, 0.1224], ["N", 0.6667, 0.1667, 0.1224], ["N", 0.8333, 0.5, 0.1224], ["N", 0.0, 0.8333, 0.1224], ["N", 1.0, 0.3333, 0.1224], ["Ga", 0.1667, 0.6667, 0.1634], ["Ga", 0.3333, 1.0, 0.1634], ["Ga", 0.1667, 0.1667, 0.1634], ["Ga", 0.3333, 0.5, 0.1634], ["Ga", 0.5, 0.8333, 0.1634], ["Ga", 0.5, 0.3333, 0.1634], ["Ga", 0.6667, 0.6667, 0.1634], ["Ga", 0.8333, 1.0, 0.1634], ["Ga", 0.6667, 0.1667, 0.1634], ["Ga", 0.8333, 0.5, 0.1634], ["Ga", 0.0, 0.8333, 0.1634], ["Ga", 1.0, 0.3333, 0.1634], ["N", 0.0, 0.5, 0.1769], ["N", 0.1667, 0.8333, 0.1769], ["N", 0.0, 0.0, 0.1769], ["N", 0.1667, 0.3333, 0.1769], ["N", 0.3333, 0.6667, 0.1769], ["N", 0.3333, 0.1667, 0.1769], ["N", 0.5, 0.5, 0.1769], ["N", 0.6667, 0.8333, 0.1769], ["N", 0.5, 0.0, 0.1769], ["N", 0.6667, 0.3333, 0.1769], ["N", 0.8333, 0.6667, 0.1769], ["N", 0.8333, 0.1667, 0.1769], ["Ga", 0.0, 0.5, 0.2179], ["Ga", 0.1667, 0.8333, 0.2179], ["Ga", 0.0, 0.0, 0.2179], ["Ga", 0.1667, 0.3333, 0.2179], ["Ga", 0.3333, 0.6667, 0.2179], ["Ga", 0.3333, 0.1667, 0.2179], ["Ga", 0.5, 0.5, 0.2179], ["Ga", 0.6667, 0.8333, 0.2179], ["Ga", 0.5, 0.0, 0.2179], ["Ga", 0.6667, 0.3333, 0.2179], ["Ga", 0.8333, 0.6667, 0.2179], ["Ga", 0.8333, 0.1667, 0.2179], ["N", 0.1667, 0.6667, 0.2313], ["N", 0.3333, 1.0, 0.2313], ["N", 0.1667, 0.1667, 0.2313], ["N", 0.3333, 0.5, 0.2313], ["N", 0.5, 0.8333, 0.2313], ["N", 0.5, 0.3333, 0.2313], ["N", 0.6667, 0.6667, 0.2313], ["N", 0.8333, 1.0, 0.2313], ["N", 0.6667, 0.1667, 0.2313], ["N", 0.8333, 0.5, 0.2313], ["N", 0.0, 0.8333, 0.2313], ["N", 1.0, 0.3333, 0.2313], ["H", 0.3333, 1.0, 0.2527], ["H", 0.1667, 0.1667, 0.2527], ["H", 0.3333, 0.5, 0.2527], ["H", 0.5, 0.8333, 0.2527], ["H", 0.6667, 0.6667, 0.2527], ["H", 0.6667, 0.1667, 0.2527], ["H", 0.8333, 0.5, 0.2527], ["H", 0.0, 0.8333, 0.2527], ["H", 1.0, 0.3333, 0.2527], ["O", 0.282, 0.9943, 0.7627], ["N", 0.0841, 0.3829, 0.8305], ["O", 0.7415, 0.9491, 0.6605], ["O", 0.1892, 0.8511, 0.9639], ["O", 0.9858, 0.2105, 0.6596], ["Si", 0.3292, 0.3634, 0.9367], ["N", 0.7471, 0.6049, 0.7898], ["O", 0.9941, 0.4582, 0.9612], ["O", 0.3072, 0.4995, 0.9308], ["O", 0.6322, 0.8523, 0.815], ["N", 0.6939, 0.3443, 0.6266], ["Al", 0.8495, 0.618, 0.6731], ["Si", 0.5372, 0.5517, 0.6696], ["O", 0.6601, 0.9588, 0.8723], ["O", 0.5933, 0.9876, 0.7569], ["Si", 0.6611, 0.1522, 0.756], ["O", 0.1627, 0.9195, 0.8313], ["Al", 0.9062, 0.1365, 0.7852], ["O", 0.4034, 0.7373, 0.8953], ["Si", 0.1574, 0.2086, 0.7505], ["N", 0.7017, 0.3363, 0.9543], ["N", 0.6388, 0.693, 0.8653], ["O", 0.0068, 0.4407, 0.625], ["N", 0.4895, 0.2081, 0.6611], ["Si", 0.8392, 0.0355, 0.9495], ["Al", 0.5429, 0.6872, 0.8336], ["Si", 0.6432, 0.7107, 0.9535], ["Al", 0.6066, 0.7982, 0.889], ["N", 0.4163, 0.2247, 0.7189], ["O", 0.3177, 0.9248, 0.9163], ["O", 0.7869, 0.3788, 0.8138], ["O", 0.5927, 0.6991, 0.6535], ["Al", 0.9011, 0.392, 0.7499], ["Al", 0.5955, 0.6635, 0.7287], ["O", 0.2372, 0.245, 0.915], ["O", 0.653, 0.8144, 0.7071], ["O", 0.9935, 0.6154, 0.818], ["Si", 0.7229, 0.6039, 0.8703], ["O", 0.9991, 0.8058, 0.765], ["O", 0.8168, 0.224, 0.7714], ["Si", 0.8422, 0.6444, 0.7606], ["Al", 0.9168, 0.9053, 0.7499], ["N", 0.4695, 0.4299, 0.6345], ["O", 0.0628, 0.0523, 0.7373], ["O", 0.8233, 0.966, 0.77], ["O", 0.473, 0.0091, 0.9621], ["O", 0.4587, 0.2142, 0.8252], ["O", 0.1943, 0.3275, 0.6251], ["O", 0.5681, 0.7158, 0.7631], ["Al", 0.7107, 0.0178, 0.8368], ["O", 0.722, 0.2612, 0.7294], ["Al", 0.1658, 0.4502, 0.7115], ["Al", 0.0176, 0.8332, 0.6397], ["Si", 0.5862, 0.3733, 0.6486], ["N", 0.5751, 0.7226, 0.9239], ["O", 0.3731, 0.6619, 0.8428], ["Al", 0.4196, 0.0383, 0.8907], ["N", 0.7343, 0.1789, 0.6738], ["O", 0.28, 0.314, 0.9702], ["Al", 0.7658, 0.1269, 0.8939], ["O", 0.0676, 0.2394, 0.7722], ["Si", 0.4016, 0.665, 0.9254], ["Al", 0.8227, 0.3182, 0.6978], ["Si", 0.8613, 0.3323, 0.9463], ["O", 0.1476, 0.7017, 0.8672], ["O", 0.3082, 0.6661, 0.6287], ["Si", 0.9921, 0.2254, 0.8463], ["Al", 0.5665, 0.5683, 0.7817], ["Al", 0.6169, 0.2288, 0.8107], ["O", 0.8468, 0.1988, 0.8617], ["O", 0.5018, 0.6421, 0.9746], ["O", 0.9696, 0.9472, 0.6259], ["O", 0.4903, 0.4026, 0.9376], ["O", 0.8709, 0.534, 0.7446], ["Al", 0.635, 0.8793, 0.7777], ["Al", 0.981, 0.4519, 0.8134], ["Si", 0.3225, 0.8763, 0.9467], ["Al", 0.3263, 0.0424, 0.8415], ["O", 0.875, 0.6803, 0.8533], ["O", 0.3361, 0.3607, 0.8571], ["Al", 0.2354, 0.2191, 0.8789], ["O", 0.1879, 0.7285, 0.6721], ["O", 0.2836, 0.5705, 0.7912], ["Al", 0.4727, 0.3833, 0.8363], ["Al", 0.0602, 0.7495, 0.8442], ["O", 0.8562, 0.2921, 0.9144], ["Al", 0.8768, 0.4697, 0.6384], ["O", 0.984, 0.0641, 0.9636], ["O", 0.5902, 0.1112, 0.9072], ["O", 0.6271, 0.0855, 0.8179], ["N", 0.7379, 0.6318, 0.9604], ["N", 0.2099, 0.5031, 0.6744], ["Si", 0.1628, 0.8418, 0.7564], ["Al", 0.3334, 0.0261, 0.6415], ["Si", 0.2937, 0.6715, 0.6631], ["O", 0.7679, 0.1278, 0.6237], ["Si", 0.3636, 0.1641, 0.6875], ["O", 0.4809, 0.0253, 0.6254], ["O", 0.1968, 0.7375, 0.7726], ["O", 0.8839, 0.477, 0.6758], ["O", 0.9948, 0.7903, 0.6776], ["Al", 0.6232, 0.1639, 0.6451], ["N", 0.8962, 0.6456, 0.6307], ["N", 0.6646, 0.5085, 0.6711], ["N", 0.7915, 0.1566, 0.9616], ["O", 0.4026, 0.9472, 0.8592], ["O", 0.7242, 0.8787, 0.9657], ["O", 0.2792, 0.2446, 0.6723], ["Si", 0.1949, 0.5913, 0.7683], ["Al", 0.3959, 0.1651, 0.7552], ["Si", 0.6068, 0.8218, 0.6759], ["O", 0.9779, 0.3707, 0.7177], ["O", 0.5617, 0.2037, 0.7725], ["O", 0.2297, 0.5809, 0.7362], ["O", 0.5367, 0.4923, 0.7482], ["N", 0.467, 0.5359, 0.7004], ["O", 0.1844, 0.8781, 0.6248], ["O", 0.145, 0.8085, 0.7227], ["Al", 0.3192, 0.7567, 0.8643], ["O", 0.0693, 0.1628, 0.8647], ["Al", 0.6716, 0.4809, 0.9348], ["O", 0.3041, 0.2482, 0.7656], ["Si", 0.8207, 0.1154, 0.6564], ["O", 0.3455, 0.7384, 0.9505], ["Si", 0.303, 0.2853, 0.6401], ["Al", 0.2808, 0.4928, 0.8237], ["Si", 0.1591, 0.8353, 0.69], ["Al", 0.6188, 0.1448, 0.9433], ["O", 0.2948, 0.1525, 0.6223], ["O", 0.4483, 0.7989, 0.6739], ["Al", 0.8059, 0.5523, 0.8215], ["O", 0.8916, 0.101, 0.8212], ["O", 0.2162, 0.3279, 0.7249], ["O", 0.3301, 0.1208, 0.8756], ["O", 0.0296, 0.4703, 0.7761], ["Al", 0.406, 0.3851, 0.7244], ["O", 0.8086, 0.0215, 0.9169], ["N", 0.4673, 0.5167, 0.8139], ["O", 0.7275, 0.5453, 0.9011], ["N", 0.2642, 0.9946, 0.6775], ["O", 0.6527, 0.4681, 0.8473], ["Al", 0.0983, 0.3807, 0.6488], ["O", 0.7935, 0.7287, 0.7369]]}, "definitions": "The barrier for holes is the channel's valence edge less the insulator's, and that for electrons is the insulator's conduction edge less the channel's. By our own rule, the glass's valence edge passes over one filled level for every 20 anions, which in oxides usually puts it 0.2 to 0.7 eV under the highest, and with nitrogen can put it further. Its conduction edge passes over up to as many empty levels that are spread over fewer than ten atoms.", "run_times": ["r²SCAN and HSE06 on the channel's crystal (4 atoms): 11 s on 16 vCPUs (Intel Xeon).", "melt, quench and vibrations of the glass with PET-MAD, 6 runs (122 atoms): 1,473 to 1,569 s each on 4 vCPUs (Intel Xeon).", "r²SCAN relaxation of the glass in the DFT code, 6 runs (122 atoms): 117 to 403 s each on 16 vCPUs (AMD EPYC, Intel Xeon).", "levels of the glass in the DFT code, once with HSE06 and twice with dielectric-dependent PBE0, 6 runs (122 atoms): 204 to 504 s each on 16 vCPUs (Intel Xeon).", "melt and quench of the insulator on the channel with PET-MAD, 10 runs (311 atoms): 795 to 2,153 s each on 16 vCPUs (AMD EPYC, Intel Xeon).", "r²SCAN relaxation of the stack in the DFT code, 10 runs (401 atoms): 369 to 894 s each on 16 vCPUs (AMD EPYC, Intel Xeon)."]}